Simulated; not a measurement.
{"formula": "La4Au3Ge", "space_group": "Pmm2", "property": "surface energy and work function", "of": {"face": "(0 0 1)", "terminations": ["La, with Au at 0.54 Å and Au at 2.49 Å beneath it as cut", "La, with Au at 0.52 Å and Ge at 2.47 Å beneath it as cut"]}, "method": {"name": "r²SCAN on a slab", "program": "dft", "known_error": "In our r²SCAN tests on four faces of Fe and Ni, work functions were 0.25 to 1.0 eV too low, and Fe's mean surface energy matched measurement; other magnets' are untested."}, "notes": ["The slab was started in the crystal's magnetic order, and no other was tried at the face.", "The surface stress is rough: in our test on one face of a metal, it went from 0.8 to 1.9 N/m with the mesh and the thickness.", "The cut breaks 10.3 La–Au (3.20 to 3.21 Å) bonds per nm², for the two new faces together.", "The slab's two sides differ, so its energy and stress are their means, and any pair of numbers is in the order of the terminations.", "The slab is bare and stoichiometric. A learned potential (PET-OMat) chose its cut and starting positions, from which r²SCAN relaxed it, with its middle held. A reconstruction may have been missed, and no other thickness was tried.", "The values leave out spin–orbit coupling."], "caution": "The crystal's structure or ground state is in some doubt; see the notes after the results.", "values": {"mean_surface_energy_J_per_m2": 0.71, "work_function_eV": [2.69, 2.48], "mean_tensile_surface_stress_averaged_over_directions_N_per_m": 1.2, "outer_atoms_move_out_from_slab_middle_A": [{"La": -0.06}, {"La": -0.06}]}, "structure": {"cell": {"a": 4.183, "b": 4.658, "c": 11.426}, "sites": [["La", "1a", 0, 0, 0], ["La", "1b", 0, 0.5, 0.2678], ["La", "1c", 0.5, 0, 0.5019], ["La", "1d", 0.5, 0.5, 0.7777], ["Au", "1a", 0, 0, 0.72], ["Au", "1b", 0, 0.5, 0.5491], ["Au", "1c", 0.5, 0, 0.222], ["Ge", "1d", 0.5, 0.5, 0.0519]], "relaxed_in": "r²SCAN", "starting_structure": "a calculated one from the Alexandria database", "slab": {"atoms": 8, "thickness_A": 11.4, "surface_cell": {"a": 4.18, "b": 4.66, "gamma": 90.0}}}, "ground_state": {"method": "r²SCAN", "program": "dft", "energy_above_hull_meV_per_atom": 32, "magnetic_order": "ferromagnetic", "kind_of_order_is_decided_in_this_method": false}, "notes_on_the_results": {"notes": ["Another cut of this face gives 0.73 J/m², as the mean of its two sides.", "The remaining notes are on the crystal's structure and ground state.", "The magnetic order is undecided, since the lowest states are too close to rank with confidence. DFT often gives a metal weak moments that the real one lacks, so this one's may not be real.", "The moments vanish in a run with spin–orbit coupling, so the magnetic order that is given may exist only without it."]}, "run_times": {"this_property": ["The learned potential PET-OMat, first guess at the structure, which DFT may not use (8 atoms): 8 s on 4 vCPUs (Intel Xeon).", "The learned potential PET-OMat, screening and relaxations of candidate slabs, 3 runs (at most 96 atoms): from 25 s (1 face) to 1.9 min (13 faces) on 16 vCPUs, summing to 3.0 min.", "r²SCAN relaxation in a fixed cell, 6 runs (spin-polarised, cell with vacuum): from 36 s (8 atoms, 72 k-points, 4 steps) to 24 min (48 atoms, 18 k-points, 5 steps) on 16 vCPUs (Intel Xeon), summing to 43 min.", "r²SCAN single point, 9 runs: from 38 s (8 atoms, 936 k-points) to 25 min (48 atoms, 39 k-points, spin-polarised, cell with vacuum) on 16 vCPUs, summing to 55 min.", "r²SCAN single point (8 atoms, 156 k-points, cell with vacuum): 63 s on 4 vCPUs (Intel Xeon).", "Together these used 27 vCPU-hours.", "These runs were for 5 cuts of its faces together."]}}